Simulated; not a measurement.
{"formula": "TiSe2", "space_group": "P-3m1", "property": "surface energy and work function", "of": {"face": "(0 0 0 1)", "termination": "Se, with Ti at 1.52 Å beneath it as cut"}, "method": {"name": "r²SCAN+rVV10 on a slab", "program": "dft", "known_error": "In our r²SCAN tests, work functions were 0.2 eV too low on average and up to 0.7 (37 faces of 16 crystals), and five elements' mean surface energies within 21% of measurement; compounds' are untested."}, "notes": ["The surface stress is rough: in our test on one face of a metal, it went from 0.8 to 1.9 N/m with the mesh and the thickness.", "Layers, chains or molecules can stay where the learned potential left them, with forces under the limit, so the outer atoms' moves are unsure.", "The cut breaks no bond between nearest neighbours.", "The slab is bare and stoichiometric. A learned potential (PET-OMat) chose its cut and starting positions, from which r²SCAN+rVV10 relaxed it. A reconstruction may have been missed, and no other thickness was tried."], "caution": "The crystal's structure or ground state is in some doubt; see the notes after the results.", "structure": {"cell": {"a": 3.543, "c": 6.083}, "sites": [["Ti", "1a", 0, 0, 0], ["Se", "2d", "1/3", "2/3", 0.2501]], "relaxed_in": "r²SCAN+rVV10", "starting_structure": "a measured one from the Crystallography Open Database", "slab": {"atoms": 9, "thickness_A": 18.2, "surface_cell": {"a": 3.54, "b": 3.54, "gamma": 120.0}}}, "values": {"surface_energy_J_per_m2": 0.18, "cleavage_energy_meV_per_A2": 22.8, "work_function_eV": 5.54, "tensile_surface_stress_averaged_over_directions_N_per_m": 0.1, "outer_atoms_move_out_from_slab_middle_A": {"Se": 0.03}}, "ground_state": {"method": "r²SCAN+rVV10", "program": "dft", "energy_above_hull_meV_per_atom": 0, "magnetic_order": "none"}, "notes_on_the_results": {"notes": ["The remaining notes are on the crystal's structure and ground state.", "Only estimates put some other structures of this formula higher, so one may still be lower. They rest on stored DFT results in the DFT code's r²SCAN, shifted by a fit to the scale of the DFT code's r²SCAN+rVV10. Only the shift depends on structures that a learned potential relaxed."]}, "run_times": {"this_property": ["The learned potential PET-OMat, first guess at the structure, which DFT may not use (3 atoms): 8 s on 4 vCPUs (Intel Xeon).", "The learned potential PET-OMat, screening and relaxations of candidate slabs (at most 112 atoms, 12 faces): 54 s on 16 vCPUs (AMD EPYC).", "r²SCAN+rVV10 relaxation in a fixed cell (9 atoms, 121 k-points, cell with vacuum, 3 steps): 10 s on 16 vCPUs (AMD EPYC).", "r²SCAN+rVV10 single point, 2 runs: 11 s (3 atoms, 2,816 k-points) and 23 s (9 atoms, 256 k-points, cell with vacuum) on 4 vCPUs (AMD EPYC).", "Together these used 20 vCPU-minutes."]}}